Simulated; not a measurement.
{"formula": "CuV5O12", "space_group": "C2", "property": "magnetic ground state among collinear orders", "method": {"name": "r²SCAN+U (U = 1 eV on V)", "program": "dft", "known_error": "On oxides and halides with a U in our tests, it told rightly whether a magnet has a net moment or is an antiferromagnet in 158 of 184, missed measured ordered moments by 0.3 μB on average, and gave an order to 10 of 11 that really have none. Its competing phases and elements may have used one too. Put on one zero, their energies agreed within 0.13 meV per atom in nine of ten, but about one magnetic run in fifty ended in another state."}, "notes": ["The moments are spins alone, and a site's is that within a sphere whose radius is about 0.4 of its atom's shortest bond.", "A label such as V1 counts that element's sites, in the structure's order.", "r²SCAN binds monovalent Cu in oxides too weakly against divalent Cu and the metal, by about 0.1 eV for each Cu atom in our test against measurement. So it makes Cu₂O unstable against CuO and Cu, though the real one is stable.", "In our tests on oxides, the gap in r²SCAN with a U missed measured ones by 0.5 eV on average, and was about as often too wide as too narrow."], "caution": "Some of these results are doubtful; see the notes after them.", "values": {"magnetic_order": "ferromagnetic", "kind_of_order_is_decided_in_this_method": true, "net_moment_μB_per_formula_unit": 2.0, "magnetisation_T": 0.098, "site_moments_μB": {"Cu": -0.07, "V1": 1.43, "V2": 0.09, "V3": 0.06, "O2": -0.03, "O4": -0.03}, "list_of_orders": [{"order": "parallel spins", "energy_meV_per_magnetic_atom": 0}, {"order": "spins opposed in half of the V1–V1 pairs at 5.81 Å and none at 6.62 Å", "energy_meV_per_magnetic_atom": 1.1}, {"order": "spins opposed in all of the V1–V1 pairs at 5.81 Å and none at 6.62 Å", "energy_meV_per_magnetic_atom": 2.1}, {"order": "spins opposed in none of the V1–V1 pairs at 5.81 Å and half at 6.62 Å", "energy_meV_per_magnetic_atom": 3.6}]}, "structure": {"cell": {"a": 9.858, "b": 8.831, "c": 5.806, "beta": 109.63}, "sites": [["Cu", "2a", 0, 0.9966, 0], ["V", "2b", 0, 0.8258, 0.5], ["V", "4c", 0.1978, 0.4965, 0.4838], ["V", "4c", 0.2063, 0.3143, 0.9979], ["O", "4c", 0.1119, 0.8308, 0.8728], ["O", "4c", 0.121, 0.9877, 0.4283], ["O", "4c", 0.1305, 0.4122, 0.1954], ["O", "4c", 0.1357, 0.6752, 0.4658], ["O", "4c", 0.1457, 0.3914, 0.6949], ["O", "4c", 0.1551, 0.1371, 0.987]], "relaxed_in": "r²SCAN+U (U = 1 eV on V)", "starting_structure": "a calculated one from the Materials Project"}, "ground_state": {"method": "r²SCAN+U", "program": "dft", "energy_above_hull_meV_per_atom": 20}, "notes_on_the_results": {"notes": ["By their coarse meshes of k-points, the list's energies can be several meV off.", "The crystal's relaxation began in space group C2 with 36 atoms in the primitive cell, and ended within 0.03 Å of a smaller cell in that group.", "This is the lowest state found from ten collinear starts. The list's distances and energies, per magnetic atom, are from rougher runs with fewer k-points, on the structure relaxed from parallel spins. With the two compared states relaxed and with the full k-points, the best other state of short period lies 2.1 meV per magnetic atom higher. An order that turns over less often, as with two layers up and two down, lies closer to parallel spins, at +1.1 meV per magnetic atom with the full k-points, but isn't counted as the best other state. The list leaves out further states, from +4.0 up. The atoms that count as magnetic here are 1/5 of the V.", "The electrons with a U may settle in several states, and this is the lowest that a search found in this cell."]}}